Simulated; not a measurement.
{"material": "amorphous C₆₃Si₃₂H₅ at 2.841 g/cm³", "nominal_atomic_percent": {"C": 63.0, "H": 5.0, "Si": 32.0}, "how_its_cells_were_made": "Learned potentials (NEPs) cooled 6 melts of about 104 atoms (starting temperature 4000 K) at 8.8 to 140 K/ps, at the stated density. Of several coolings of each, the amorphous one of lowest energy was annealed by the learned potential PET-MAD. The amorphous ones were 2 from NEP89 and 4 from the NEP fitted to PBEsol. VASP, in r²SCAN+rVV10 without spin, then relaxed each glass's atoms at 0 K. Springs hindered gas molecules from forming while it was hot. The density is an input. So fast a quench leaves far more dangling bonds than a real film has, and the composition may really crystallise or unmix.", "cell": "Number 1 of 6. One cell's values scatter about the glass's.", "atoms_in_the_cell": {"C": 67, "H": 6, "Si": 34}, "structure": {"method": "A learned potential's quench, last relaxed in r²SCAN+rVV10 by our DFT code.", "cubic_cell_side_angstrom": 10.106, "positions_angstrom": {"C": [[1.46, 0.21, 0.43], [4.92, 7.12, 2.94], [0.36, 8.16, 6.01], [1.41, 6.74, 8.8], [6.43, 0.68, 2.33], [3.14, 8.01, 1.29], [5.89, 8.72, 9.13], [2.69, 6.07, 3.22], [5.14, 2.46, 3.38], [2.01, 7.3, 2.35], [9.23, 7.29, 6.42], [4.39, 5.62, 6.91], [7.33, 6.81, 1.38], [9.64, 8.65, 0.57], [1.72, 5.25, 8.73], [0.03, 5.46, 1.07], [9.26, 0.25, 5.16], [8.97, 5.45, 8.88], [3.23, 5.03, 9.08], [2.47, 2.18, 1.61], [2.23, 2.66, 8.55], [2.65, 0.8, 1.16], [6.87, 4.23, 2.51], [6.7, 9.35, 2.04], [8.25, 1.97, 9.99], [8.76, 4.62, 7.63], [9.24, 8.83, 9.11], [1.31, 5.49, 6.17], [1.7, 3.29, 7.27], [7.13, 1.03, 7.37], [2.94, 3.34, 4.65], [7.19, 1.88, 2.24], [4.47, 3.25, 7.63], [3.82, 6.88, 4.0], [4.38, 9.26, 6.68], [8.9, 7.62, 3.61], [2.01, 0.63, 6.16], [4.84, 4.24, 6.74], [5.19, 1.03, 2.99], [7.55, 3.96, 1.34], [5.62, 8.44, 6.39], [4.31, 0.15, 7.87], [2.84, 7.99, 4.61], [4.46, 7.26, 1.42], [6.6, 2.92, 3.19], [1.06, 2.73, 9.64], [4.59, 9.53, 9.2], [7.34, 4.14, 7.52], [1.56, 2.94, 0.93], [6.58, 8.97, 5.23], [1.85, 8.4, 3.46], [0.31, 9.86, 1.14], [3.58, 3.52, 8.81], [0.48, 4.03, 3.6], [1.59, 4.64, 7.33], [3.67, 6.01, 8.01], [7.76, 2.54, 1.13], [4.3, 10.08, 3.55], [6.64, 6.0, 4.95], [6.39, 8.17, 7.73], [0.33, 2.74, 4.41], [2.72, 7.23, 8.06], [1.6, 9.83, 9.13], [2.97, 4.92, 2.22], [10.02, 0.04, 2.49], [0.13, 9.91, 8.51], [7.29, 2.89, 4.6]], "H": [[6.72, 4.86, 8.06], [5.23, 4.66, 0.64], [6.78, 7.15, 7.82], [9.31, 6.62, 3.41], [9.39, 3.71, 7.65], [3.67, 8.51, 7.01]], "Si": [[6.06, 8.0, 0.74], [0.09, 8.82, 4.1], [5.71, 8.79, 3.53], [2.93, 9.53, 2.41], [0.32, 9.9, 6.54], [1.92, 7.28, 6.23], [6.63, 4.28, 5.8], [9.63, 7.15, 8.28], [9.52, 5.45, 6.13], [1.86, 4.91, 4.51], [8.32, 8.34, 1.98], [3.39, 9.72, 5.21], [3.45, 3.2, 2.86], [1.69, 2.39, 5.64], [7.84, 7.52, 5.15], [4.57, 2.76, 5.22], [5.01, 6.72, 5.57], [5.16, 2.81, 9.79], [3.99, 5.5, 0.76], [8.3, 5.48, 0.57], [6.46, 5.98, 2.96], [1.13, 4.37, 1.96], [7.45, 9.54, 8.46], [0.82, 7.1, 0.81], [8.98, 3.85, 4.54], [7.23, 2.51, 8.56], [9.9, 1.34, 9.64], [4.43, 0.81, 0.42], [2.59, 0.86, 7.96], [9.8, 1.2, 3.73], [7.52, 0.66, 5.55], [5.26, 1.56, 7.23], [2.97, 8.49, 9.45], [0.32, 4.52, 9.59]]}}, "density": {"method": "It's an input.", "g_per_cm3": 2.84}, "pressure": {"method": "The static pressure at that density, in r²SCAN+rVV10 by our DFT code.", "known_error": "It was within 1.5 GPa of VASP's in 19 films. It depends on the quench, and isn't a prediction of a deposited film's stress.", "gpa": 0.2}, "thermal_conductivity": {"method": "Calculated by the harmonic theory of Allen and Feldman, in r²SCAN+rVV10 without spin, by our plane-wave PAW DFT code. That relaxed the cell's atoms again at its volume, to 0.003 eV/Å, and found its force constants by perturbation theory, at 500 eV and the k-point (¼, ¼, ¼). They were interpolated to 4×4×4 wavevectors, with the long-ranged forces of the Born charges. A mode's diffusivity sums its couplings to the others by the heat flux, and we gave that sum's delta function a Gaussian's standard deviation of 2 meV, which is four spacings of the lower half of the modes. The modes have Bose–Einstein statistics, and the structure is frozen at every temperature. Anharmonicity, the long free paths of sound waves, any electrons' heat and a film's interfaces are left out.", "known_error": "It failed its check, and can read far too low. For 17 films of silicon nitride, silicon and carbon at room temperature, it gave a median 0.7 of the measured value, and 0.4 to 1.0 for eight in ten. It told them apart no better than one constant does. Hydrogenated silicon came out at a third of the measured value, and a bulk diamond-like carbon at under a tenth. Three carbon films read 0.8 to 1.5 at room temperature, and 0.4 to 0.9 at 100 K.", "cautions": ["Some of these results are doubtful; see the notes after them."], "at_300_k_w_per_m_k": 1.24, "along_x_y_and_z_at_300_k_w_per_m_k": [1.09, 1.25, 1.36], "by_temperature_w_per_m_k": {"100 K": 0.462, "150 K": 0.756, "200 K": 0.973, "250 K": 1.13, "300 K": 1.24, "400 K": 1.37, "500 K": 1.45, "600 K": 1.5}, "notes_on_the_results": {"cautions": ["In this cell, halving or doubling the Gaussian changes the value at 100 K by 20%."]}}, "dielectric_response": {"method": "Perturbation theory in r²SCAN+rVV10 by our DFT code, on a shifted 2×2×2 mesh, with the ions' part from the harmonic modes at Γ. One soft mode can dominate that part in a cell.", "known_error": "These weren't checked against measurements, and defect levels in a quenched cell's gap can inflate them. In 16 cells the electronic constant was a median 7% above that of a method in VASP, and the static one 11%.", "electronic_dielectric_constant": 10.4, "static_dielectric_constant": 16.2, "mean_born_charges_e": {"C": -1.34, "H": -0.11, "Si": 2.66}}, "run_times": ["r²SCAN+rVV10 relaxation, perturbation theory with a field and Allen–Feldman sums in our DFT code (107 atoms): 604 s on 16 vCPUs (AMD EPYC)."]}